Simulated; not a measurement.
{"formula": "VTe2", "space_group": "R3m", "property": "altermagnetism and spin splitting", "method": {"name": "r²SCAN+rVV10", "program": "dft", "known_error": "Its classing of a given order agreed with a second analysis for all 137 antiferromagnets in our tests, so it is as sure as the calculated order and structure."}, "notes": ["The values leave out spin–orbit coupling.", "The remaining notes are on the crystal's structure and ground state.", "r²SCAN+rVV10 can give a metal moments that are too large, or that the real one lacks, and can choose the wrong order."], "caution": "The crystal's structure or ground state is in some doubt; see the notes after the results.", "values": {"is_altermagnet": false, "largest_spin_moment_within_a_sphere_μB": 1.23}, "structure": {"cell": {"a": 3.613, "c": 20.772}, "sites": [["V", "3a", 0, 0, 0], ["Te", "3a", 0, 0, 0.2502], ["Te", "3a", 0, 0, 0.4168]], "relaxed_in": "r²SCAN+rVV10", "starting_structure": "a calculated one from the Open Quantum Materials Database"}, "ground_state": {"method": "r²SCAN+rVV10", "program": "dft", "energy_above_hull_meV_per_atom": 136, "magnetic_order": "antiferromagnetic", "kind_of_order_is_decided_in_this_method": false}, "notes_on_the_results": {"notes": ["In the calculated order, spins are parallel out to 6.26 Å, and opposed in half of the V–V pairs at 7.23 Å and in all at 8.08 Å. The real crystal's pattern can be another.", "It isn't an altermagnet, since a translation takes one spin's atoms to the other's, which makes the two spins' bands the same at every k-point. None of the orders that were searched is one.", "The remaining notes are on the crystal's structure and ground state.", "The crystal lies 136 meV per atom above another structure of this formula, one built by analogy with a form of MnTe₂, in space group Pa-3.", "Another structure of this formula, one from the Materials Project in space group P-3m1, lies 33 meV per atom below the crystal.", "The magnetic order is undecided, since the lowest states are too close to rank with confidence.", "The V ions lie on a symmetry axis and, by a rough count from the net moment, may have their d level partly filled, and no run started from a Jahn–Teller distortion that alternates from ion to ion. So r²SCAN+rVV10 could have missed a gap that needs such a distortion, or an order of the orbitals or charges.", "The ground state's bands, in r²SCAN+rVV10, touch or overlap only slightly, and that functional can close a real gap."]}}